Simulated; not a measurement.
{"formula": "C16H11N2OP", "space_group": "P-1", "property": "relaxed structure and formation energy", "method": {"name": "r²SCAN+rVV10", "program": "dft", "known_error": "On molecular and organic crystals with hydrogen in our tests, none with a Hubbard U, it put 14 formation energies 0.1 eV per atom below their measured enthalpies, and made volumes 5% too small, on average. Its competing phases and elements may have used any of our builds. Put on one zero, their energies agreed within 0.13 meV per atom in nine of ten, but about one magnetic run in fifty ended in another state."}, "notes": ["The hull is built from a list of measured and predicted phases of these elements, in the same method. Most of those were relaxed by a learned potential and then loosely by DFT, which in a few left the potential's cell as it was.", "The formation energy leaves out zero-point energy, which matters with so much hydrogen.", "The cohesive energy is relative to free atoms, and not to free molecules.", "An organic compound can lie far above the hull and still keep, since its bonds change only over high barriers.", "The groups are judged by their atoms' distances, and leave out bonds to metals.", "A label such as C1 counts that element's sites, in the structure's order.", "The formation energy is relative to graphite, H₂ molecules, black P (measured enthalpies usually start from red P or else from white P, which lies higher), O₂ molecules and N₂ molecules.", "Our list of phases has no other structure of this formula, so none was compared.", "In a crystal of molecules, the gap in r²SCAN+rVV10 was typically 35 to 45% narrower than by G₀W₀ in our tests."], "values": {"formation_energy_eV_per_atom": -0.035, "energy_above_hull_meV_per_atom": 241, "cohesive_energy_eV_per_atom": 5.36, "band_gap_eV": 2.99, "gap_is_direct": true, "least_direct_gap_eV": 2.99, "density_g_per_cm3": 1.5, "volume_Å3_per_atom": 9.92, "magnetic_order": "none", "covalent_groups_of_non_metals_per_formula_unit": {"C16H11N2OP": 1}, "dimensions_of_bonding": 0, "is_polar": false, "nearest_neighbours_Å": {"C–H": 1.08, "C–N": 1.33, "C–C": 1.39, "P–O": 1.49}, "neighbours": {"C1, C5, C14 and C15": "1 H at 1.09 Å, 1 N at 1.33 to 1.34 Å and 1 C at 1.39 Å (N–C–C 122 to 124°)", "C2, C3, C4, C7, C8, C10 and C11": "1 H at 1.08 to 1.09 Å and 2 C at 1.39 to 1.40 Å (C–C–C 117 to 120°)", "C6 and C12": "3 C at 1.39 to 1.47 Å", "C9, C13 and C16": "2 C at 1.39 to 1.41 Å (119 to 120° apart) and 1 P at 1.79 to 1.81 Å", "H1, H2, H3, H4, H5, H6, H7, H8, H9, H10 and H11": "1 C at 1.08 to 1.09 Å", "P": "1 O at 1.49 Å and 3 C (1 at 1.79 and 2 at 1.81 Å)", "O": "1 P at 1.49 Å", "N1 and N2": "2 C at 1.33 to 1.34 Å (118° apart)"}, "lowest_mixture_of_other_formulas": [{"formula": "C", "share_of_atoms": 0.452}, {"formula": "CH4", "space_group": "I-43m", "share_of_atoms": 0.323, "formation_energy_eV_per_atom": -0.258, "structure_is_from": "the Materials Project"}, {"formula": "(NH4)4P2O7", "space_group": "C2/c", "share_of_atoms": 0.134, "formation_energy_eV_per_atom": -1.087, "structure_is_from": "the Materials Project"}, {"formula": "PN2H", "space_group": "P2_12_12_1", "share_of_atoms": 0.092, "formation_energy_eV_per_atom": -0.521, "structure_is_from": "the Materials Project"}], "energy_above_that_mixture_meV_per_atom": 241}, "structure": {"cell": {"a": 7.412, "b": 9.492, "c": 9.884, "alpha": 88.56, "beta": 72.66, "gamma": 68.55}, "sites": [["C", "2i", 0.0021, 0.2005, 0.0414], ["C", "2i", 0.0861, 0.6764, 0.0286], ["C", "2i", 0.1302, 0.1402, 0.5274], ["C", "2i", 0.1449, 0.2775, 0.4848], ["C", "2i", 0.1856, 0.6716, 0.7374], ["C", "2i", 0.2295, 0.5448, 0.9459], ["C", "2i", 0.2231, 0.0655, 0.6258], ["C", "2i", 0.2526, 0.3408, 0.5398], ["C", "2i", 0.2791, 0.542, 0.7972], ["C", "2i", 0.3374, 0.3727, 0.1341], ["C", "2i", 0.3292, 0.1292, 0.6834], ["C", "2i", 0.3451, 0.4029, 0.995], ["C", "2i", 0.3439, 0.267, 0.6407], ["C", "2i", 0.3978, 0.848, 0.0835], ["C", "2i", 0.4659, 0.2303, 0.1551], ["C", "2i", 0.4807, 0.2901, 0.8838], ["H", "2i", 0.0436, 0.6856, 0.1438], ["H", "2i", 0.0435, 0.0939, 0.4838], ["H", "2i", 0.0707, 0.3353, 0.4088], ["H", "2i", 0.117, 0.0956, 0.9809], ["H", "2i", 0.2256, 0.6751, 0.6225], ["H", "2i", 0.208, 0.9601, 0.6613], ["H", "2i", 0.24, 0.4569, 0.2237], ["H", "2i", 0.2664, 0.4466, 0.5037], ["H", "2i", 0.2884, 0.9381, 0.1658], ["H", "2i", 0.3951, 0.073, 0.7639], ["H", "2i", 0.4658, 0.2024, 0.2623], ["P", "2i", 0.471, 0.3598, 0.7133], ["O", "2i", 0.336, 0.6381, 0.3883], ["N", "2i", 0.0454, 0.7987, 0.8168], ["N", "2i", 0.4057, 0.8779, 0.9493]], "relaxed_in": "r²SCAN+rVV10", "before_relaxation": {"source": "a measured one from the Crystallography Open Database", "space_group": "P-1", "cell": {"a": 7.692, "b": 9.588, "c": 10.081, "alpha": 88.33, "beta": 72.47, "gamma": 67.9}, "sites": [["C", "2i", 0.0044, 0.2017, 0.0484], ["C", "2i", 0.0824, 0.6775, 0.0212], ["C", "2i", 0.1425, 0.1357, 0.5449], ["C", "2i", 0.1515, 0.2704, 0.4992], ["C", "2i", 0.1852, 0.6721, 0.7353], ["C", "2i", 0.2269, 0.5482, 0.9412], ["C", "2i", 0.2361, 0.0662, 0.6391], ["C", "2i", 0.255, 0.3355, 0.5483], ["C", "2i", 0.2789, 0.5441, 0.7949], ["C", "2i", 0.3333, 0.3769, 0.1273], ["C", "2i", 0.3395, 0.1311, 0.6902], ["C", "2i", 0.3432, 0.4073, 0.9905], ["C", "2i", 0.3484, 0.2675, 0.6461], ["C", "2i", 0.3976, 0.8388, 0.0849], ["C", "2i", 0.4606, 0.2374, 0.148], ["C", "2i", 0.4807, 0.2971, 0.8815], ["H", "2i", 0.0443, 0.6836, 0.1183], ["H", "2i", 0.0726, 0.0917, 0.5117], ["H", "2i", 0.0878, 0.3173, 0.4352], ["H", "2i", 0.1028, 0.1149, 0.9946], ["H", "2i", 0.2218, 0.6702, 0.6384], ["H", "2i", 0.2302, 0.9749, 0.669], ["H", "2i", 0.2446, 0.4475, 0.2022], ["H", "2i", 0.2627, 0.4255, 0.516], ["H", "2i", 0.3053, 0.9114, 0.1572], ["H", "2i", 0.4028, 0.0833, 0.754], ["H", "2i", 0.4537, 0.2166, 0.2397], ["P", "2i", 0.4695, 0.3634, 0.713], ["O", "2i", 0.3464, 0.6348, 0.388], ["N", "2i", 0.0441, 0.7982, 0.8122], ["N", "2i", 0.4075, 0.8696, 0.9532]]}}, "measured": ["Measured at 273 K: a = 7.692 Å, b = 9.588 Å, c = 10.081 Å, α = 88.33°, β = 72.47° and γ = 67.90° (Fujii et al., Chemical communications (Cambridge, England), 2020; COD 7126514). The relaxed volume is 5.9% smaller. In the measured cell, the relaxed fractional coordinates put every atom but H within 0.22 Å of its measured place, and every H within 0.41 Å. A measured place of H is often rough, above all where it was found with X-rays, which hardly see H and put it too near the atom that it is bonded to."], "notes_on_the_results": {"notes": ["DFT reaches this structure both by itself and after a learned potential has taken the relaxation's first steps. No distortion of lower symmetry was looked for, except any that an order of spins or orbitals brings, so the crystal may be unstable against one.", "Its volume ends 6% smaller than in the measured structure from which it began. The calculation leaves out thermal and zero-point expansion.", "The strongest bonds, judged by their lengths, form separate C₁₆H₁₁PON₂ groups, and the shortest contact between those is H–H at 2.09 Å. Between atoms other than H it is C–O at 3.18 Å.", "No moments survive from a start with parallel spins.", "The band gap is direct, at the zone-boundary point k = (0.5, 0, 0). The valence bands are as high at the zone-boundary point k = (0.5, 0, 0.5), to within 0.01 eV. Here k is in the reciprocal axes of the conventional cell."]}, "run_times": {"relaxation_and_ground_state": ["The learned potential PET-MAD, first guess at the structure, which DFT may not use (62 atoms): 50 s on 4 vCPUs (AMD EPYC).", "r²SCAN+rVV10 single point, 2 runs (62 atoms, 18 k-points, spin-polarised): 11 to 16 s each on 16 vCPUs (AMD EPYC).", "r²SCAN+rVV10 relaxation, 5 runs (62 atoms): from 9 s (18 k-points, 2 steps) to 41 s (18 k-points, 15 steps) on 16 vCPUs, summing to 2.0 min.", "r²SCAN+rVV10 single point with band energies, 3 runs (62 atoms, 18 k-points): from 10 s (bands at 15 k-points) to 20 s (bands at 78 k-points) on 16 vCPUs (AMD EPYC), summing to 47 s.", "Together these used 55 vCPU-minutes."]}}